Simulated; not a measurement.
{"material": "amorphous Al₀.₉Ti₀.₁O₁.₅₅ on GaN", "family": "amorphous insulators on GaN and silicon carbide", "design": {"channel": "GaN", "host": "Al", "guest": "Ti", "share": 0.1, "nitrogen": 0}, "what": "one periodic stack of amorphous Al₀.₉Ti₀.₁O₁.₅₅ and GaN(0001), with two interfaces", "formula": "Al44Ga120Ti5H18N120O85", "method": "Quenched from the melt with the learned potential PET-MAD, and partly relaxed in r²SCAN with the channel's inner planes held. The barriers use this stack's line-up, HSE06 edges for the channel, and dielectric-dependent PBE0 edges for the vibrating glass. The channel is two mirrored halves, whose backs are capped with hydrogen and face each other across a gap.", "check_against_measurements": {"summary": "Barriers for holes were compared with 18 photoemission values from three groups, mostly of simple oxides on GaN. A change of insulator within one group's values was 0.63 eV off, against 1.03 eV for predicting no change, but among the metal oxides alone it was hardly better than predicting no change. Barriers for electrons failed the same check (1.6 eV off, no better than no change), and oxynitrides, the interface's own dipole and the other properties are unchecked.", "properties": {"barrier for holes": {"bar": "missed, with an error in a change of 0.63 eV, where 0.5 was allowed and predicting no change gives 1.03", "least_change_taken_as_resolved": "0.65 eV"}}, "failed": {"barrier for electrons": "an error in a change of 1.63 eV, against a bar of 0.50 and 1.60 for predicting no change"}}, "known_limit": "Against 12 measured cases on GaN and SiC, ten of this method's conduction edges were within about 0.8 eV, as often high as low. MgO's was about 3 eV too low, and that of an oxide of Al and Ti 1.5 eV too high. So a change in the barrier for electrons between insulators was no better than predicting none.", "caveats": ["By our own rule, a cell is partly crystallised if its cations' strongest Bragg peak is over half a perfect crystal's. Glassy ones have 0.15 to 0.4 of it, and some lie between.", "The hybrid's gaps of these glasses can miss those of real films by about 2 eV either way. Silica's is 9.9 eV against a measured 8.9 (Afanas'ev and Stesmans, 2000), and MgO's barriers on GaN are 2.3 eV for holes and 0.1 for electrons, against a measured 1.2 and 2.8 (Supardan and colleagues, 2019)."], "why_null": "On GaN, this method put the conduction edge about 3 eV too low for MgO, and 1.5 eV too high for an oxide of Al and Ti, so it gives no barrier for electrons for insulators like those.", "against_photoemission": "This very pair wasn't compared. In the check's Al₂O₃ on GaN, the insulator's conduction edge over the channel's valence edge is 0.13 eV above the median of 3 series of measurements (whose values span 0.8 eV), and the barrier for holes is within 0.1 eV of the median of 2 series of measurements (whose values span 0.8 eV). This design may miss by another amount.", "quench_ps": 13.8, "partly_crystallised": false, "strongest_bragg_peak_of_the_cations": 0.214, "barriers_ev": {"electrons": null, "holes": 1.29}, "r2scan_gap_at_one_k_point_ev": 2.002, "largest_force_left_ev_angstrom": 0.075, "structure_from_learned_potential": {"lattice_angstrom": [[9.567, 5.524, 0.0], [-9.567, 5.524, 0.0], [0.0, 0.0, 45.706]], "sites_fractional": [["Ga", 0.0087, 0.4999, 0.6172], ["Ga", 0.1689, 0.831, 0.6125], ["Ga", 0.0054, 0.0019, 0.616], ["Ga", 0.179, 0.3434, 0.6189], ["Ga", 0.3389, 0.6717, 0.6126], ["Ga", 0.3549, 0.1797, 0.612], ["Ga", 0.506, 0.5096, 0.6117], ["Ga", 0.6756, 0.8396, 0.6135], ["Ga", 0.5024, 0.0014, 0.6105], ["Ga", 0.6529, 0.3251, 0.6132], ["Ga", 0.8409, 0.6646, 0.6168], ["Ga", 0.8364, 0.176, 0.6148], ["N", 0.1699, 0.6669, 0.5992], ["N", 0.3339, 0.0017, 0.5992], ["N", 0.1765, 0.1716, 0.6041], ["N", 0.3366, 0.5048, 0.5994], ["N", 0.5076, 0.8361, 0.599], ["N", 0.5062, 0.348, 0.5959], ["N", 0.6793, 0.675, 0.6007], ["N", 0.8426, 0.0089, 0.6014], ["N", 0.6673, 0.1684, 0.5986], ["N", 0.8338, 0.4926, 0.6027], ["N", 0.0017, 0.835, 0.6004], ["N", 0.0103, 0.3364, 0.6015], ["Ga", 0.1665, 0.6659, 0.5569], ["Ga", 0.3327, 0.9998, 0.5565], ["Ga", 0.1678, 0.1682, 0.5586], ["Ga", 0.3328, 0.4997, 0.5572], ["Ga", 0.5008, 0.8329, 0.5565], ["Ga", 0.5011, 0.3352, 0.555], ["Ga", 0.6691, 0.6678, 0.5575], ["Ga", 0.8349, 0.0017, 0.5578], ["Ga", 0.6675, 0.1676, 0.5564], ["Ga", 0.8338, 0.499, 0.5585], ["Ga", 0.9994, 0.8333, 0.5576], ["Ga", 0.0024, 0.3347, 0.5584], ["N", 0.0, 0.5, 0.543], ["N", 0.1667, 0.8333, 0.543], ["N", 0.0, 0.0, 0.543], ["N", 0.1667, 0.3333, 0.543], ["N", 0.3333, 0.6667, 0.543], ["N", 0.3333, 0.1667, 0.543], ["N", 0.5, 0.5, 0.543], ["N", 0.6667, 0.8333, 0.543], ["N", 0.5, 0.0, 0.543], ["N", 0.6667, 0.3333, 0.543], ["N", 0.8333, 0.6667, 0.543], ["N", 0.8333, 0.1667, 0.543], ["Ga", 0.0, 0.5, 0.5002], ["Ga", 0.1667, 0.8333, 0.5002], ["Ga", 0.0, 0.0, 0.5002], ["Ga", 0.1667, 0.3333, 0.5002], ["Ga", 0.3333, 0.6667, 0.5002], ["Ga", 0.3333, 0.1667, 0.5002], ["Ga", 0.5, 0.5, 0.5002], ["Ga", 0.6667, 0.8333, 0.5002], ["Ga", 0.5, 0.0, 0.5002], ["Ga", 0.6667, 0.3333, 0.5002], ["Ga", 0.8333, 0.6667, 0.5002], ["Ga", 0.8333, 0.1667, 0.5002], ["N", 0.1667, 0.6667, 0.4862], ["N", 0.3333, 1.0, 0.4862], ["N", 0.1667, 0.1667, 0.4862], ["N", 0.3333, 0.5, 0.4862], ["N", 0.5, 0.8333, 0.4862], ["N", 0.5, 0.3333, 0.4862], ["N", 0.6667, 0.6667, 0.4862], ["N", 0.8333, 1.0, 0.4862], ["N", 0.6667, 0.1667, 0.4862], ["N", 0.8333, 0.5, 0.4862], ["N", 0.0, 0.8333, 0.4862], ["N", 1.0, 0.3333, 0.4862], ["Ga", 0.1667, 0.6667, 0.4434], ["Ga", 0.3333, 1.0, 0.4434], ["Ga", 0.1667, 0.1667, 0.4434], ["Ga", 0.3333, 0.5, 0.4434], ["Ga", 0.5, 0.8333, 0.4434], ["Ga", 0.5, 0.3333, 0.4434], ["Ga", 0.6667, 0.6667, 0.4434], ["Ga", 0.8333, 1.0, 0.4434], ["Ga", 0.6667, 0.1667, 0.4434], ["Ga", 0.8333, 0.5, 0.4434], ["Ga", 0.0, 0.8333, 0.4434], ["Ga", 1.0, 0.3333, 0.4434], ["N", 0.0, 0.5, 0.4294], ["N", 0.1667, 0.8333, 0.4294], ["N", 0.0, 0.0, 0.4294], ["N", 0.1667, 0.3333, 0.4294], ["N", 0.3333, 0.6667, 0.4294], ["N", 0.3333, 0.1667, 0.4294], ["N", 0.5, 0.5, 0.4294], ["N", 0.6667, 0.8333, 0.4294], ["N", 0.5, 0.0, 0.4294], ["N", 0.6667, 0.3333, 0.4294], ["N", 0.8333, 0.6667, 0.4294], ["N", 0.8333, 0.1667, 0.4294], ["Ga", 0.0, 0.5, 0.3866], ["Ga", 0.1667, 0.8333, 0.3866], ["Ga", 0.0, 0.0, 0.3866], ["Ga", 0.1667, 0.3333, 0.3866], ["Ga", 0.3333, 0.6667, 0.3866], ["Ga", 0.3333, 0.1667, 0.3866], ["Ga", 0.5, 0.5, 0.3866], ["Ga", 0.6667, 0.8333, 0.3866], ["Ga", 0.5, 0.0, 0.3866], ["Ga", 0.6667, 0.3333, 0.3866], ["Ga", 0.8333, 0.6667, 0.3866], ["Ga", 0.8333, 0.1667, 0.3866], ["N", 0.1667, 0.6667, 0.3726], ["N", 0.3333, 1.0, 0.3726], ["N", 0.1667, 0.1667, 0.3726], ["N", 0.3333, 0.5, 0.3726], ["N", 0.5, 0.8333, 0.3726], ["N", 0.5, 0.3333, 0.3726], ["N", 0.6667, 0.6667, 0.3726], ["N", 0.8333, 1.0, 0.3726], ["N", 0.6667, 0.1667, 0.3726], ["N", 0.8333, 0.5, 0.3726], ["N", 0.0, 0.8333, 0.3726], ["N", 1.0, 0.3333, 0.3726], ["H", 0.3333, 1.0, 0.3503], ["H", 0.1667, 0.1667, 0.3503], ["H", 0.3333, 0.5, 0.3503], ["H", 0.5, 0.8333, 0.3503], ["H", 0.6667, 0.6667, 0.3503], ["H", 0.6667, 0.1667, 0.3503], ["H", 0.8333, 0.5, 0.3503], ["H", 0.0, 0.8333, 0.3503], ["H", 1.0, 0.3333, 0.3503], ["Ga", 0.9913, 0.5008, 0.9954], ["Ga", 0.163, 0.8287, 0.0004], ["Ga", 0.997, 0.9974, 0.9997], ["Ga", 0.1601, 0.3291, 0.0038], ["Ga", 0.3321, 0.6615, 0.0027], ["Ga", 0.3348, 0.161, 0.0001], ["Ga", 0.4959, 0.4899, 0.0001], ["Ga", 0.6671, 0.832, 0.0021], ["Ga", 0.4975, 0.9932, 0.0004], ["Ga", 0.6648, 0.3327, 0.9993], ["Ga", 0.8343, 0.6682, 0.9996], ["Ga", 0.831, 0.1659, 1.0], ["N", 0.1626, 0.6608, 0.0128], ["N", 0.3314, 0.9939, 0.0143], ["N", 0.1664, 0.1616, 0.0134], ["N", 0.3319, 0.4936, 0.0152], ["N", 0.4998, 0.8299, 0.0151], ["N", 0.4973, 0.3276, 0.0146], ["N", 0.6622, 0.6603, 0.013], ["N", 0.8326, 0.9989, 0.0149], ["N", 0.662, 0.1633, 0.013], ["N", 0.8296, 0.5, 0.0137], ["N", 0.0001, 0.8341, 0.0147], ["N", 0.996, 0.338, 0.0141], ["Ga", 0.1647, 0.6649, 0.0562], ["Ga", 0.3331, 0.9991, 0.0569], ["Ga", 0.1667, 0.1651, 0.0568], ["Ga", 0.3339, 0.4992, 0.0576], ["Ga", 0.5003, 0.8335, 0.0575], ["Ga", 0.5001, 0.3326, 0.057], ["Ga", 0.6664, 0.6653, 0.0565], ["Ga", 0.8339, 0.0005, 0.0571], ["Ga", 0.6662, 0.1665, 0.0563], ["Ga", 0.8335, 0.5, 0.0562], ["Ga", 0.0001, 0.8337, 0.057], ["Ga", 0.9987, 0.3351, 0.0566], ["N", 0.0, 0.5, 0.0708], ["N", 0.1667, 0.8333, 0.0708], ["N", 0.0, 0.0, 0.0708], ["N", 0.1667, 0.3333, 0.0708], ["N", 0.3333, 0.6667, 0.0708], ["N", 0.3333, 0.1667, 0.0708], ["N", 0.5, 0.5, 0.0708], ["N", 0.6667, 0.8333, 0.0708], ["N", 0.5, 0.0, 0.0708], ["N", 0.6667, 0.3333, 0.0708], ["N", 0.8333, 0.6667, 0.0708], ["N", 0.8333, 0.1667, 0.0708], ["Ga", 0.0, 0.5, 0.1136], ["Ga", 0.1667, 0.8333, 0.1136], ["Ga", 0.0, 0.0, 0.1136], ["Ga", 0.1667, 0.3333, 0.1136], ["Ga", 0.3333, 0.6667, 0.1136], ["Ga", 0.3333, 0.1667, 0.1136], ["Ga", 0.5, 0.5, 0.1136], ["Ga", 0.6667, 0.8333, 0.1136], ["Ga", 0.5, 0.0, 0.1136], ["Ga", 0.6667, 0.3333, 0.1136], ["Ga", 0.8333, 0.6667, 0.1136], ["Ga", 0.8333, 0.1667, 0.1136], ["N", 0.1667, 0.6667, 0.1277], ["N", 0.3333, 1.0, 0.1277], ["N", 0.1667, 0.1667, 0.1277], ["N", 0.3333, 0.5, 0.1277], ["N", 0.5, 0.8333, 0.1277], ["N", 0.5, 0.3333, 0.1277], ["N", 0.6667, 0.6667, 0.1277], ["N", 0.8333, 1.0, 0.1277], ["N", 0.6667, 0.1667, 0.1277], ["N", 0.8333, 0.5, 0.1277], ["N", 0.0, 0.8333, 0.1277], ["N", 1.0, 0.3333, 0.1277], ["Ga", 0.1667, 0.6667, 0.1705], ["Ga", 0.3333, 1.0, 0.1705], ["Ga", 0.1667, 0.1667, 0.1705], ["Ga", 0.3333, 0.5, 0.1705], ["Ga", 0.5, 0.8333, 0.1705], ["Ga", 0.5, 0.3333, 0.1705], ["Ga", 0.6667, 0.6667, 0.1705], ["Ga", 0.8333, 1.0, 0.1705], ["Ga", 0.6667, 0.1667, 0.1705], ["Ga", 0.8333, 0.5, 0.1705], ["Ga", 0.0, 0.8333, 0.1705], ["Ga", 1.0, 0.3333, 0.1705], ["N", 0.0, 0.5, 0.1845], ["N", 0.1667, 0.8333, 0.1845], ["N", 0.0, 0.0, 0.1845], ["N", 0.1667, 0.3333, 0.1845], ["N", 0.3333, 0.6667, 0.1845], ["N", 0.3333, 0.1667, 0.1845], ["N", 0.5, 0.5, 0.1845], ["N", 0.6667, 0.8333, 0.1845], ["N", 0.5, 0.0, 0.1845], ["N", 0.6667, 0.3333, 0.1845], ["N", 0.8333, 0.6667, 0.1845], ["N", 0.8333, 0.1667, 0.1845], ["Ga", 0.0, 0.5, 0.2273], ["Ga", 0.1667, 0.8333, 0.2273], ["Ga", 0.0, 0.0, 0.2273], ["Ga", 0.1667, 0.3333, 0.2273], ["Ga", 0.3333, 0.6667, 0.2273], ["Ga", 0.3333, 0.1667, 0.2273], ["Ga", 0.5, 0.5, 0.2273], ["Ga", 0.6667, 0.8333, 0.2273], ["Ga", 0.5, 0.0, 0.2273], ["Ga", 0.6667, 0.3333, 0.2273], ["Ga", 0.8333, 0.6667, 0.2273], ["Ga", 0.8333, 0.1667, 0.2273], ["N", 0.1667, 0.6667, 0.2413], ["N", 0.3333, 1.0, 0.2413], ["N", 0.1667, 0.1667, 0.2413], ["N", 0.3333, 0.5, 0.2413], ["N", 0.5, 0.8333, 0.2413], ["N", 0.5, 0.3333, 0.2413], ["N", 0.6667, 0.6667, 0.2413], ["N", 0.8333, 1.0, 0.2413], ["N", 0.6667, 0.1667, 0.2413], ["N", 0.8333, 0.5, 0.2413], ["N", 0.0, 0.8333, 0.2413], ["N", 1.0, 0.3333, 0.2413], ["H", 0.3333, 1.0, 0.2636], ["H", 0.1667, 0.1667, 0.2636], ["H", 0.3333, 0.5, 0.2636], ["H", 0.5, 0.8333, 0.2636], ["H", 0.6667, 0.6667, 0.2636], ["H", 0.6667, 0.1667, 0.2636], ["H", 0.8333, 0.5, 0.2636], ["H", 0.0, 0.8333, 0.2636], ["H", 1.0, 0.3333, 0.2636], ["Al", 0.2456, 0.6695, 0.8372], ["O", 0.6456, 0.5366, 0.7748], ["O", 0.2013, 0.6895, 0.9078], ["O", 0.3383, 0.9932, 0.9075], ["Al", 0.4795, 0.4275, 0.7912], ["Al", 0.8265, 0.8535, 0.9442], ["Al", 0.9806, 0.8991, 0.8811], ["O", 0.8731, 0.6522, 0.6559], ["O", 0.2979, 0.056, 0.6854], ["Al", 0.2342, 0.544, 0.6745], ["O", 0.9004, 0.5526, 0.7039], ["O", 0.7932, 0.3097, 0.7993], ["O", 0.6212, 0.2083, 0.694], ["O", 0.5813, 0.0687, 0.8219], ["O", 0.9329, 0.0011, 0.8605], ["Ti", 0.5259, 0.9714, 0.7383], ["O", 0.1562, 0.7653, 0.7544], ["Al", 0.2011, 0.8297, 0.891], ["Al", 0.0651, 0.8481, 0.7393], ["Al", 0.6018, 0.3783, 0.8709], ["O", 0.3719, 0.6455, 0.9637], ["O", 0.9154, 0.726, 0.7588], ["O", 0.4904, 0.9822, 0.6511], ["O", 0.7904, 0.0435, 0.8162], ["O", 0.6981, 0.058, 0.8781], ["O", 0.0637, 0.7815, 0.811], ["O", 0.487, 0.7594, 0.9109], ["O", 0.3706, 0.1419, 0.96], ["O", 0.0713, 0.5334, 0.6558], ["Al", 0.7622, 0.6531, 0.889], ["O", 0.7595, 0.4211, 0.8555], ["O", 0.3717, 0.5438, 0.6995], ["O", 0.675, 0.8639, 0.6549], ["O", 0.8643, 0.5516, 0.805], ["Al", 0.3167, 0.4751, 0.9495], ["O", 0.2201, 0.3842, 0.6585], ["O", 0.1048, 0.3208, 0.7997], ["O", 0.4151, 0.2869, 0.7149], ["O", 0.4107, 0.8035, 0.7521], ["O", 0.1575, 0.0356, 0.7434], ["Al", 0.2022, 0.3043, 0.8954], ["O", 0.462, 0.2117, 0.8593], ["O", 0.261, 0.5479, 0.7592], ["O", 0.5957, 0.546, 0.8691], ["O", 0.8225, 0.0527, 0.6998], ["Al", 0.5957, 0.3323, 0.7164], ["O", 0.8811, 0.2852, 0.7181], ["O", 0.6704, 0.8394, 0.9606], ["O", 0.1705, 0.9884, 0.8657], ["O", 0.8169, 0.8193, 0.9068], ["Al", 0.8801, 0.414, 0.8321], ["O", 0.1642, 0.836, 0.9598], ["O", 0.0028, 0.4962, 0.7611], ["O", 0.0243, 0.2042, 0.9094], ["Al", 0.0003, 0.1867, 0.9473], ["O", 0.1594, 0.3289, 0.9628], ["O", 0.0779, 0.5175, 0.8314], ["O", 0.819, 0.8021, 0.8082], ["O", 0.1856, 0.636, 0.7025], ["O", 0.3366, 0.6115, 0.8608], ["Al", 0.7119, 0.4177, 0.7842], ["O", 0.7929, 0.7763, 0.7015], ["Ti", 0.862, 0.2008, 0.8871], ["Al", 0.1986, 0.9186, 0.8307], ["O", 0.4609, 0.937, 0.9601], ["Al", 0.5053, 0.809, 0.946], ["Al", 0.8655, 0.102, 0.7379], ["Al", 0.8885, 0.7049, 0.8237], ["O", 0.8554, 0.1844, 0.9613], ["Al", 0.1238, 0.9328, 0.6729], ["O", 0.055, 0.828, 0.9086], ["O", 0.4437, 0.5437, 0.8111], ["O", 0.3667, 0.6926, 0.6533], ["Al", 0.0979, 0.4013, 0.7675], ["Ti", 0.1415, 0.1674, 0.775], ["O", 0.8915, 0.7315, 0.861], ["Al", 0.7714, 0.4089, 0.929], ["Al", 0.8836, 0.4331, 0.7309], ["O", 0.0381, 0.2312, 0.7503], ["O", 0.3215, 0.045, 0.81], ["O", 0.2388, 0.8101, 0.8541], ["Ti", 0.4339, 0.441, 0.6851], ["O", 0.4367, 0.0702, 0.739], ["O", 0.7135, 0.3713, 0.7461], ["O", 0.8585, 0.9487, 0.7544], ["Al", 0.4722, 0.1098, 0.6706], ["Al", 0.9027, 0.9789, 0.8233], ["O", 0.9538, 0.5344, 0.9572], ["O", 0.6491, 0.3501, 0.9599], ["Al", 0.3246, 0.1188, 0.8846], ["Al", 0.3232, 0.6411, 0.8983], ["Al", 0.9884, 0.6968, 0.9381], ["O", 0.553, 0.3216, 0.8051], ["O", 0.1552, 0.8172, 0.6526], ["Al", 0.3276, 0.9718, 0.9457], ["O", 0.8676, 0.7334, 0.9612], ["Al", 0.4144, 0.6671, 0.7823], ["Al", 0.7825, 0.1897, 0.6879], ["O", 0.7051, 0.0789, 0.7581], ["O", 0.604, 0.802, 0.8458], ["Al", 0.7228, 0.1297, 0.796], ["O", 0.8319, 0.31, 0.9102], ["O", 0.8293, 0.5788, 0.9145], ["O", 0.4491, 0.4356, 0.9593], ["O", 0.4931, 0.2284, 0.6431], ["Al", 0.097, 0.3589, 0.8361], ["O", 0.5333, 0.9178, 0.7019], ["O", 0.5129, 0.5117, 0.6512], ["O", 0.0632, 0.817, 0.702], ["Al", 0.823, 0.9149, 0.6797], ["Al", 0.0157, 0.6616, 0.7793], ["Al", 0.4786, 0.3064, 0.9395], ["O", 0.9948, 0.9753, 0.6589], ["Al", 0.4986, 0.6254, 0.8465], ["Al", 0.5113, 0.8464, 0.6671], ["O", 0.6272, 0.4865, 0.6985], ["Al", 0.0541, 0.659, 0.6792], ["O", 0.3408, 0.729, 0.8066], ["O", 0.8158, 0.2151, 0.6518], ["Ti", 0.7587, 0.7681, 0.7674], ["Al", 0.2418, 0.6799, 0.7391], ["Al", 0.4821, 0.1571, 0.8228], ["O", 0.2783, 0.4714, 0.9129], ["O", 0.5888, 0.7408, 0.7699], ["Al", 0.3162, 0.1104, 0.7239], ["O", 0.0654, 0.0561, 0.805], ["O", 0.1949, 0.3203, 0.8588], ["O", 0.9229, 0.2896, 0.8512], ["O", 0.5924, 0.3446, 0.9091], ["O", 0.3124, 0.239, 0.9085], ["O", 0.9725, 0.0157, 0.9585], ["Al", 0.6494, 0.9727, 0.8441], ["O", 0.3211, 0.2965, 0.7756], ["Al", 0.7935, 0.6265, 0.6905]]}, "structure_after_r2scan": {"lattice_angstrom": [[9.567, 5.524, 0.0], [-9.567, 5.524, 0.0], [0.0, 0.0, 45.706]], "sites_fractional": [["Ga", 0.007, 0.4993, 0.617], ["Ga", 0.1674, 0.83, 0.6125], ["Ga", 0.0036, 0.0005, 0.6159], ["Ga", 0.1764, 0.3425, 0.6186], ["Ga", 0.3378, 0.6708, 0.6126], ["Ga", 0.3537, 0.1786, 0.612], ["Ga", 0.5042, 0.5075, 0.6117], ["Ga", 0.6739, 0.8389, 0.6136], ["Ga", 0.5008, 0.0005, 0.6108], ["Ga", 0.6519, 0.3238, 0.6134], ["Ga", 0.839, 0.6635, 0.6169], ["Ga", 0.8347, 0.1757, 0.6147], ["N", 0.1692, 0.6664, 0.5991], ["N", 0.3328, 0.0006, 0.5991], ["N", 0.1752, 0.1706, 0.604], ["N", 0.3358, 0.5042, 0.5994], ["N", 0.5065, 0.8356, 0.599], ["N", 0.5053, 0.3466, 0.5959], ["N", 0.6774, 0.6739, 0.6009], ["N", 0.8412, 0.0081, 0.6015], ["N", 0.6656, 0.1671, 0.5985], ["N", 0.8326, 0.4922, 0.6027], ["N", 0.0002, 0.8338, 0.6004], ["N", 0.0083, 0.3358, 0.6012], ["Ga", 0.1665, 0.6659, 0.557], ["Ga", 0.3326, 0.9996, 0.5566], ["Ga", 0.1677, 0.1681, 0.5587], ["Ga", 0.3328, 0.4997, 0.5572], ["Ga", 0.5007, 0.833, 0.5566], ["Ga", 0.5012, 0.3353, 0.5551], ["Ga", 0.669, 0.6677, 0.5577], ["Ga", 0.8348, 0.0018, 0.5579], ["Ga", 0.6672, 0.1674, 0.5565], ["Ga", 0.8335, 0.4987, 0.5587], ["Ga", 0.9992, 0.8332, 0.5577], ["Ga", 0.0021, 0.3347, 0.5584], ["N", 0.0, 0.5, 0.543], ["N", 0.1667, 0.8333, 0.543], ["N", 0.0, 0.0, 0.543], ["N", 0.1667, 0.3333, 0.543], ["N", 0.3333, 0.6667, 0.543], ["N", 0.3333, 0.1667, 0.543], ["N", 0.5, 0.5, 0.543], ["N", 0.6667, 0.8333, 0.543], ["N", 0.5, 0.0, 0.543], ["N", 0.6667, 0.3333, 0.543], ["N", 0.8333, 0.6667, 0.543], ["N", 0.8333, 0.1667, 0.543], ["Ga", 0.0, 0.5, 0.5002], ["Ga", 0.1667, 0.8333, 0.5002], ["Ga", 0.0, 0.0, 0.5002], ["Ga", 0.1667, 0.3333, 0.5002], ["Ga", 0.3333, 0.6667, 0.5002], ["Ga", 0.3333, 0.1667, 0.5002], ["Ga", 0.5, 0.5, 0.5002], ["Ga", 0.6667, 0.8333, 0.5002], ["Ga", 0.5, 0.0, 0.5002], ["Ga", 0.6667, 0.3333, 0.5002], ["Ga", 0.8333, 0.6667, 0.5002], ["Ga", 0.8333, 0.1667, 0.5002], ["N", 0.1667, 0.6667, 0.4862], ["N", 0.3333, 1.0, 0.4862], ["N", 0.1667, 0.1667, 0.4862], ["N", 0.3333, 0.5, 0.4862], ["N", 0.5, 0.8333, 0.4862], ["N", 0.5, 0.3333, 0.4862], ["N", 0.6667, 0.6667, 0.4862], ["N", 0.8333, 1.0, 0.4862], ["N", 0.6667, 0.1667, 0.4862], ["N", 0.8333, 0.5, 0.4862], ["N", 0.0, 0.8333, 0.4862], ["N", 1.0, 0.3333, 0.4862], ["Ga", 0.1667, 0.6667, 0.4434], ["Ga", 0.3333, 1.0, 0.4434], ["Ga", 0.1667, 0.1667, 0.4434], ["Ga", 0.3333, 0.5, 0.4434], ["Ga", 0.5, 0.8333, 0.4434], ["Ga", 0.5, 0.3333, 0.4434], ["Ga", 0.6667, 0.6667, 0.4434], ["Ga", 0.8333, 1.0, 0.4434], ["Ga", 0.6667, 0.1667, 0.4434], ["Ga", 0.8333, 0.5, 0.4434], ["Ga", 0.0, 0.8333, 0.4434], ["Ga", 1.0, 0.3333, 0.4434], ["N", 0.0, 0.5, 0.4294], ["N", 0.1667, 0.8333, 0.4294], ["N", 0.0, 0.0, 0.4294], ["N", 0.1667, 0.3333, 0.4294], ["N", 0.3333, 0.6667, 0.4294], ["N", 0.3333, 0.1667, 0.4294], ["N", 0.5, 0.5, 0.4294], ["N", 0.6667, 0.8333, 0.4294], ["N", 0.5, 0.0, 0.4294], ["N", 0.6667, 0.3333, 0.4294], ["N", 0.8333, 0.6667, 0.4294], ["N", 0.8333, 0.1667, 0.4294], ["Ga", 0.0, 0.5, 0.3866], ["Ga", 0.1667, 0.8333, 0.3866], ["Ga", 0.0, 0.0, 0.3866], ["Ga", 0.1667, 0.3333, 0.3866], ["Ga", 0.3333, 0.6667, 0.3866], ["Ga", 0.3333, 0.1667, 0.3866], ["Ga", 0.5, 0.5, 0.3866], ["Ga", 0.6667, 0.8333, 0.3866], ["Ga", 0.5, 0.0, 0.3866], ["Ga", 0.6667, 0.3333, 0.3866], ["Ga", 0.8333, 0.6667, 0.3866], ["Ga", 0.8333, 0.1667, 0.3866], ["N", 0.1667, 0.6667, 0.3726], ["N", 0.3333, 1.0, 0.3726], ["N", 0.1667, 0.1667, 0.3726], ["N", 0.3333, 0.5, 0.3726], ["N", 0.5, 0.8333, 0.3726], ["N", 0.5, 0.3333, 0.3726], ["N", 0.6667, 0.6667, 0.3726], ["N", 0.8333, 1.0, 0.3726], ["N", 0.6667, 0.1667, 0.3726], ["N", 0.8333, 0.5, 0.3726], ["N", 0.0, 0.8333, 0.3726], ["N", 1.0, 0.3333, 0.3726], ["H", 0.3333, 1.0, 0.3503], ["H", 0.1667, 0.1667, 0.3503], ["H", 0.3333, 0.5, 0.3503], ["H", 0.5, 0.8333, 0.3503], ["H", 0.6667, 0.6667, 0.3503], ["H", 0.6667, 0.1667, 0.3503], ["H", 0.8333, 0.5, 0.3503], ["H", 0.0, 0.8333, 0.3503], ["H", 1.0, 0.3333, 0.3503], ["Ga", 0.9897, 0.5022, 0.995], ["Ga", 0.1613, 0.8292, 0.9998], ["Ga", 0.9952, 0.9974, 0.9992], ["Ga", 0.1583, 0.3294, 0.0034], ["Ga", 0.3302, 0.6618, 0.0025], ["Ga", 0.3331, 0.1612, 0.9999], ["Ga", 0.4939, 0.4902, 0.9998], ["Ga", 0.6652, 0.8322, 0.0016], ["Ga", 0.4956, 0.9936, 0.0001], ["Ga", 0.6634, 0.3334, 0.9989], ["Ga", 0.8325, 0.6685, 0.9992], ["Ga", 0.8293, 0.1664, 0.9997], ["N", 0.1614, 0.6617, 0.0127], ["N", 0.3301, 0.9945, 0.0141], ["N", 0.1646, 0.1618, 0.0131], ["N", 0.3304, 0.494, 0.015], ["N", 0.4982, 0.8304, 0.0149], ["N", 0.4956, 0.328, 0.0144], ["N", 0.6605, 0.6607, 0.0128], ["N", 0.8311, 0.9989, 0.0147], ["N", 0.6604, 0.1638, 0.0128], ["N", 0.8279, 0.5005, 0.0136], ["N", 0.9986, 0.8345, 0.0143], ["N", 0.9946, 0.3386, 0.0139], ["Ga", 0.1644, 0.6651, 0.0561], ["Ga", 0.3329, 0.9991, 0.0567], ["Ga", 0.1665, 0.165, 0.0566], ["Ga", 0.3337, 0.4992, 0.0574], ["Ga", 0.5002, 0.8336, 0.0573], ["Ga", 0.4999, 0.3327, 0.0568], ["Ga", 0.6662, 0.6653, 0.0563], ["Ga", 0.8337, 0.0005, 0.0569], ["Ga", 0.6659, 0.1666, 0.0561], ["Ga", 0.8332, 0.5001, 0.0561], ["Ga", 0.9999, 0.8338, 0.0567], ["Ga", 0.9985, 0.3352, 0.0564], ["N", 0.0, 0.5, 0.0708], ["N", 0.1667, 0.8333, 0.0708], ["N", 0.0, 0.0, 0.0708], ["N", 0.1667, 0.3333, 0.0708], ["N", 0.3333, 0.6667, 0.0708], ["N", 0.3333, 0.1667, 0.0708], ["N", 0.5, 0.5, 0.0708], ["N", 0.6667, 0.8333, 0.0708], ["N", 0.5, 0.0, 0.0708], ["N", 0.6667, 0.3333, 0.0708], ["N", 0.8333, 0.6667, 0.0708], ["N", 0.8333, 0.1667, 0.0708], ["Ga", 0.0, 0.5, 0.1136], ["Ga", 0.1667, 0.8333, 0.1136], ["Ga", 0.0, 0.0, 0.1136], ["Ga", 0.1667, 0.3333, 0.1136], ["Ga", 0.3333, 0.6667, 0.1136], ["Ga", 0.3333, 0.1667, 0.1136], ["Ga", 0.5, 0.5, 0.1136], ["Ga", 0.6667, 0.8333, 0.1136], ["Ga", 0.5, 0.0, 0.1136], ["Ga", 0.6667, 0.3333, 0.1136], ["Ga", 0.8333, 0.6667, 0.1136], ["Ga", 0.8333, 0.1667, 0.1136], ["N", 0.1667, 0.6667, 0.1277], ["N", 0.3333, 1.0, 0.1277], ["N", 0.1667, 0.1667, 0.1277], ["N", 0.3333, 0.5, 0.1277], ["N", 0.5, 0.8333, 0.1277], ["N", 0.5, 0.3333, 0.1277], ["N", 0.6667, 0.6667, 0.1277], ["N", 0.8333, 1.0, 0.1277], ["N", 0.6667, 0.1667, 0.1277], ["N", 0.8333, 0.5, 0.1277], ["N", 0.0, 0.8333, 0.1277], ["N", 1.0, 0.3333, 0.1277], ["Ga", 0.1667, 0.6667, 0.1705], ["Ga", 0.3333, 1.0, 0.1705], ["Ga", 0.1667, 0.1667, 0.1705], ["Ga", 0.3333, 0.5, 0.1705], ["Ga", 0.5, 0.8333, 0.1705], ["Ga", 0.5, 0.3333, 0.1705], ["Ga", 0.6667, 0.6667, 0.1705], ["Ga", 0.8333, 1.0, 0.1705], ["Ga", 0.6667, 0.1667, 0.1705], ["Ga", 0.8333, 0.5, 0.1705], ["Ga", 0.0, 0.8333, 0.1705], ["Ga", 1.0, 0.3333, 0.1705], ["N", 0.0, 0.5, 0.1845], ["N", 0.1667, 0.8333, 0.1845], ["N", 0.0, 0.0, 0.1845], ["N", 0.1667, 0.3333, 0.1845], ["N", 0.3333, 0.6667, 0.1845], ["N", 0.3333, 0.1667, 0.1845], ["N", 0.5, 0.5, 0.1845], ["N", 0.6667, 0.8333, 0.1845], ["N", 0.5, 0.0, 0.1845], ["N", 0.6667, 0.3333, 0.1845], ["N", 0.8333, 0.6667, 0.1845], ["N", 0.8333, 0.1667, 0.1845], ["Ga", 0.0, 0.5, 0.2273], ["Ga", 0.1667, 0.8333, 0.2273], ["Ga", 0.0, 0.0, 0.2273], ["Ga", 0.1667, 0.3333, 0.2273], ["Ga", 0.3333, 0.6667, 0.2273], ["Ga", 0.3333, 0.1667, 0.2273], ["Ga", 0.5, 0.5, 0.2273], ["Ga", 0.6667, 0.8333, 0.2273], ["Ga", 0.5, 0.0, 0.2273], ["Ga", 0.6667, 0.3333, 0.2273], ["Ga", 0.8333, 0.6667, 0.2273], ["Ga", 0.8333, 0.1667, 0.2273], ["N", 0.1667, 0.6667, 0.2413], ["N", 0.3333, 1.0, 0.2413], ["N", 0.1667, 0.1667, 0.2413], ["N", 0.3333, 0.5, 0.2413], ["N", 0.5, 0.8333, 0.2413], ["N", 0.5, 0.3333, 0.2413], ["N", 0.6667, 0.6667, 0.2413], ["N", 0.8333, 1.0, 0.2413], ["N", 0.6667, 0.1667, 0.2413], ["N", 0.8333, 0.5, 0.2413], ["N", 0.0, 0.8333, 0.2413], ["N", 1.0, 0.3333, 0.2413], ["H", 0.3333, 1.0, 0.2636], ["H", 0.1667, 0.1667, 0.2636], ["H", 0.3333, 0.5, 0.2636], ["H", 0.5, 0.8333, 0.2636], ["H", 0.6667, 0.6667, 0.2636], ["H", 0.6667, 0.1667, 0.2636], ["H", 0.8333, 0.5, 0.2636], ["H", 0.0, 0.8333, 0.2636], ["H", 1.0, 0.3333, 0.2636], ["Al", 0.2397, 0.6705, 0.8368], ["O", 0.6386, 0.5358, 0.7744], ["O", 0.193, 0.689, 0.9072], ["O", 0.3325, 0.994, 0.9069], ["Al", 0.4735, 0.4278, 0.7909], ["Al", 0.822, 0.8539, 0.9438], ["Al", 0.9744, 0.9003, 0.8807], ["O", 0.8695, 0.6511, 0.656], ["O", 0.2952, 0.0545, 0.6855], ["Al", 0.2321, 0.5434, 0.6743], ["O", 0.8986, 0.55, 0.7037], ["O", 0.7869, 0.3112, 0.7993], ["O", 0.6193, 0.2095, 0.6936], ["O", 0.5757, 0.0702, 0.8218], ["O", 0.927, 0.0022, 0.8602], ["Ti", 0.5233, 0.9717, 0.7384], ["O", 0.1499, 0.7647, 0.754], ["Al", 0.1943, 0.8303, 0.8905], ["Al", 0.0593, 0.848, 0.7391], ["Al", 0.5933, 0.3796, 0.8706], ["O", 0.3673, 0.6458, 0.9633], ["O", 0.9096, 0.726, 0.7584], ["O", 0.4878, 0.9802, 0.6513], ["O", 0.785, 0.0449, 0.816], ["O", 0.6922, 0.0589, 0.878], ["O", 0.0574, 0.7828, 0.8106], ["O", 0.4795, 0.7607, 0.9106], ["O", 0.366, 0.1427, 0.9595], ["O", 0.0699, 0.5349, 0.6555], ["Al", 0.7568, 0.6541, 0.8885], ["O", 0.7508, 0.4234, 0.8551], ["O", 0.3702, 0.5447, 0.6993], ["O", 0.6729, 0.8623, 0.6549], ["O", 0.8581, 0.553, 0.8046], ["Al", 0.3124, 0.4757, 0.949], ["O", 0.2128, 0.3844, 0.6578], ["O", 0.0962, 0.3194, 0.7998], ["O", 0.4133, 0.287, 0.7147], ["O", 0.4049, 0.8042, 0.7517], ["O", 0.1522, 0.0356, 0.7427], ["Al", 0.1952, 0.3055, 0.895], ["O", 0.4544, 0.2129, 0.859], ["O", 0.2577, 0.5483, 0.7591], ["O", 0.5889, 0.5481, 0.8691], ["O", 0.8227, 0.0538, 0.6994], ["Al", 0.5931, 0.3313, 0.7165], ["O", 0.875, 0.282, 0.7182], ["O", 0.6654, 0.8386, 0.9601], ["O", 0.1639, 0.9886, 0.8653], ["O", 0.8107, 0.8197, 0.9064], ["Al", 0.8725, 0.4163, 0.832], ["O", 0.1614, 0.8381, 0.9593], ["O", 0.9993, 0.4965, 0.761], ["O", 0.0182, 0.2058, 0.9091], ["Al", 0.9959, 0.1872, 0.947], ["O", 0.1555, 0.3295, 0.9624], ["O", 0.071, 0.5186, 0.8313], ["O", 0.8141, 0.8042, 0.8076], ["O", 0.1841, 0.6361, 0.7023], ["O", 0.3306, 0.6132, 0.8605], ["Al", 0.7056, 0.4186, 0.784], ["O", 0.7899, 0.7758, 0.7017], ["Ti", 0.8551, 0.2027, 0.887], ["Al", 0.1925, 0.9189, 0.8303], ["O", 0.4573, 0.9382, 0.9597], ["Al", 0.5002, 0.8092, 0.9457], ["Al", 0.8629, 0.1059, 0.7375], ["Al", 0.8822, 0.7062, 0.8232], ["O", 0.851, 0.1842, 0.961], ["Al", 0.1212, 0.9315, 0.6731], ["O", 0.0491, 0.8291, 0.9082], ["O", 0.4394, 0.545, 0.8109], ["O", 0.366, 0.6923, 0.6532], ["Al", 0.0951, 0.4024, 0.7677], ["Ti", 0.1356, 0.1676, 0.7748], ["O", 0.8853, 0.7331, 0.8606], ["Al", 0.7624, 0.4097, 0.9282], ["Al", 0.8797, 0.431, 0.731], ["O", 0.0366, 0.2341, 0.7498], ["O", 0.3159, 0.0447, 0.8097], ["O", 0.2327, 0.8108, 0.8537], ["Ti", 0.4375, 0.444, 0.6862], ["O", 0.4347, 0.0716, 0.7383], ["O", 0.7101, 0.3712, 0.7461], ["O", 0.8561, 0.9519, 0.7539], ["Al", 0.4694, 0.1078, 0.6708], ["Al", 0.8972, 0.9803, 0.823], ["O", 0.9516, 0.5379, 0.9571], ["O", 0.6441, 0.3499, 0.9595], ["Al", 0.3168, 0.1192, 0.8843], ["Al", 0.316, 0.6417, 0.898], ["Al", 0.984, 0.6976, 0.9376], ["O", 0.5455, 0.3205, 0.8045], ["O", 0.1528, 0.817, 0.6525], ["Al", 0.324, 0.9731, 0.9451], ["O", 0.8632, 0.7344, 0.9608], ["Al", 0.4107, 0.6689, 0.7821], ["Al", 0.7787, 0.1879, 0.6877], ["O", 0.702, 0.0805, 0.7582], ["O", 0.5975, 0.8034, 0.8448], ["Al", 0.718, 0.1319, 0.796], ["O", 0.824, 0.3118, 0.9099], ["O", 0.8245, 0.5801, 0.9141], ["O", 0.4453, 0.437, 0.9589], ["O", 0.4904, 0.2239, 0.6428], ["Al", 0.0878, 0.3591, 0.836], ["O", 0.5357, 0.9201, 0.702], ["O", 0.5069, 0.503, 0.6512], ["O", 0.0582, 0.8139, 0.7018], ["Al", 0.8209, 0.9143, 0.6798], ["Al", 0.0103, 0.6621, 0.7791], ["Al", 0.473, 0.3069, 0.9395], ["O", 0.9915, 0.9728, 0.6587], ["Al", 0.4924, 0.6274, 0.8463], ["Al", 0.5099, 0.8457, 0.6675], ["O", 0.628, 0.4872, 0.6988], ["Al", 0.0522, 0.6578, 0.6793], ["O", 0.3343, 0.729, 0.8061], ["O", 0.8112, 0.2148, 0.6515], ["Ti", 0.755, 0.7714, 0.7669], ["Al", 0.2362, 0.6793, 0.7392], ["Al", 0.4754, 0.1575, 0.8227], ["O", 0.273, 0.4727, 0.9125], ["O", 0.5842, 0.7432, 0.7691], ["Al", 0.3124, 0.1109, 0.7239], ["O", 0.0593, 0.0544, 0.8047], ["O", 0.1872, 0.3218, 0.8585], ["O", 0.9137, 0.2904, 0.8511], ["O", 0.5853, 0.3475, 0.9089], ["O", 0.304, 0.2387, 0.908], ["O", 0.9685, 0.0162, 0.958], ["Al", 0.6445, 0.9745, 0.8438], ["O", 0.3153, 0.2977, 0.775], ["Al", 0.7945, 0.6278, 0.6911]]}, "definitions": "The barrier for holes is the channel's valence edge less the insulator's, and that for electrons is the insulator's conduction edge less the channel's. By our own rule, the glass's valence edge passes over one filled level for every 20 anions, which in oxides usually puts it 0.2 to 0.7 eV under the highest, and with nitrogen can put it further. Its conduction edge passes over up to as many empty levels that are spread over fewer than ten atoms.", "run_times": ["r²SCAN and HSE06 on the channel's crystal (4 atoms): 11 s on 16 vCPUs (Intel Xeon).", "melt, quench and vibrations of the glass with PET-MAD, 6 runs (125 atoms): 1,057 to 2,979 s each on 4 vCPUs (AMD EPYC, Intel Xeon).", "r²SCAN relaxation of the glass in the DFT code, 6 runs (125 atoms): 115 to 722 s each on 16 vCPUs (AMD EPYC, Intel Xeon).", "levels of the glass in the DFT code, once with HSE06 and twice with dielectric-dependent PBE0, 6 runs (125 atoms): 191 to 329 s each on 16 vCPUs (AMD EPYC).", "melt and quench of the insulator on the channel with PET-MAD, 10 runs (302 atoms): 1,320 to 2,757 s each on 16 vCPUs (AMD EPYC).", "r²SCAN relaxation of the stack in the DFT code, 10 runs (392 atoms): 227 to 658 s each on 16 vCPUs (AMD EPYC, Intel Xeon)."]}